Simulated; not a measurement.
{"formula": "Co2B", "space_group": "I4/mcm", "property": "dilute substitutional solute", "of": {"solute": "O", "on_the_site_of": "B"}, "method": {"name": "r²SCAN supercell, relaxed in a fixed cell and corrected for its strain", "program": "dft", "known_error": "In pure non-magnetic metals, plain r²SCAN missed 22 measured heats of solution by 0.13 eV on average and up to 0.5, 32 changes of volume by 0.6 Å³ and up to 3.8, with transition metals' the worst, and 18 bindings with a vacancy by 0.07 eV and up to 0.2, and all three heats at saturation were 0.3 to 0.7 eV too high; no compound was checked; no magnet was checked in this functional."}, "notes": ["One atom of O took the place of one of B in a ferromagnetic supercell of 96 atoms that repeats every 9.8 Å, and the atoms were relaxed in the fixed cell.", "No site between the atoms was calculated. Each relaxation kept its starting symmetry, so a lower form with less would have been missed. Zero-point motion and the entropy of vibrations are left out.", "The remaining notes are on the crystal's structure and ground state.", "r²SCAN puts the magnetic metals Cr, Fe and Co too low in energy beside many of their compounds, so one that has been made can seem unstable, most of all where that element is among its competing phases.", "r²SCAN can give a metal moments that are too large, or that the real one lacks, and can choose the wrong order."], "values": {"replaces": "B", "heat_of_solution_from_its_element_eV": 1.27, "chemical_potential_of_the_replaced_atom_for_that_heat_from_its_element_eV": -0.57, "heat_of_solution_at_saturation_eV": 5.13, "change_of_volume_Å3_per_solute_atom": 3.5, "solute_moment_μB": 0.2}, "structure": {"cell": {"a": 4.92, "c": 4.26}, "sites": [["Co", "8h", 0.1689, 0.6689, 0], ["B", "4a", 0, 0, 0.25]], "relaxed_in": "r²SCAN", "starting_structure": "a measured one from the Crystallography Open Database"}, "ground_state": {"method": "r²SCAN", "program": "dft", "energy_above_hull_meV_per_atom": 9, "magnetic_order": "ferromagnetic"}, "notes_on_the_results": {"notes": ["Its heat of solution on B is 1.27 eV, counted from O₂ molecules. That is for the growth of the host that favours the solute most, with a chemical potential, counted from the element at 0 K, of −0.57 eV for B, in equilibrium with elemental Co. At saturation the heat on B is 5.13 eV, with chemical potentials, counted from the elements at 0 K, of −3.86 eV for O and −0.57 eV for B, in equilibrium with elemental Co and solid B₂O₃ from the Materials Project. The higher that is, the less dissolves there. The other elements' sites weren't calculated, and may be cheaper.", "Relaxing moves the nearest atoms: 8 Co by 0.02 Å outwards on average; 2 B by 0.26 Å outwards on average. By the cell's stress and the host's bulk modulus, each atom of O would swell the crystal by 3.5 Å³, or 41% of a mean atom's volume. The O has a moment of 0.22 μB, along the host's. It changes the crystal's net moment by +0.61 μB."]}, "run_times": {"this_property": ["Choice of a supercell: 2 s on 16 vCPUs (Intel Xeon).", "r²SCAN single point, 4 runs (spin-polarised): from 36 s (6 atoms, 3,200 k-points) to 8.5 min (96 atoms, 200 k-points) on 16 vCPUs (AMD EPYC), summing to 11 min.", "r²SCAN relaxation in a fixed cell, 2 runs (96 atoms, 16 k-points, spin-polarised): 86 s (4 steps) and 2.0 min (5 steps) on 16 vCPUs.", "Together these used 3.8 vCPU-hours.", "Its runs, timed or not, include those on the perfect crystal, but not any shared ones behind its elements' energies and its competing phases."]}}